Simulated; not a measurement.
{"formula": "Sc3MgN", "space_group": "C2/m", "property": "Bader charges", "method": {"name": "r²SCAN, with Bader's analysis of the density", "program": "our DFT code", "known_error": "In our tests on over 100 crystals, our DFT code's and VASP's mean charges of an element differed by 0.01 e in the median, and by about 0.3 e at most, in perchlorates, where our DFT code's match a calculation with all the electrons."}, "notes": ["Sites are numbered by element in the order of the structure's list, and are given only where an element's atoms differ by 0.05 e or more.", "A Bader charge is not an oxidation state: in a salt it's usually smaller, and in an alloy it also counts how the atoms share the space.", "Our own script averages the atoms' charges, and gives any maximum of the density on a bond between two like atoms of a non-metal or metalloid to those atoms.", "Electrons between the atoms, as in an electride, count as an atom's unless the density has a maximum there."], "caution": "The crystal's structure or ground state is in some doubt; see the notes after the results.", "structure": {"cell": {"a": 21.232, "b": 3.231, "c": 5.552, "beta": 93.24}, "sites": [["Sc", "4i", 0.061, 0, 0.1856], ["Sc", "4i", 0.1918, 0, 0.5677], ["Sc", "4i", 0.3066, 0, 0.9263], ["Mg", "4i", 0.4353, 0, 0.3065], ["N", "4i", 0.2518, 0, 0.2532]], "relaxed_in": "r²SCAN", "starting_structure": "a calculated one from the Alexandria database"}, "values": {"mean_charges_e": {"Sc": 0.95, "Mg": -0.75, "N": -2.08}, "charges_of_unlike_sites_e": {"Sc1": 0.36, "Sc2": 1.43, "Sc3": 1.05}, "mean_basin_volumes_Å3": {"Sc": 17.2, "Mg": 28.2, "N": 15.1}}, "ground_state": {"method": "r²SCAN", "program": "our DFT code", "energy_above_hull_meV_per_atom": 63, "magnetic_order": "antiferromagnetic"}, "notes_on_the_results": {"notes": ["The remaining notes are on the crystal's structure and ground state.", "Started from a learned potential's guess instead, DFT relaxes the crystal into another form, with space group C2/m and 19.01 Å³ per atom, which is 3 meV per atom lower.", "The crystal lies 63 meV per atom above another structure of this formula, one from Alexandria in space group Pm-3m.", "Only some starts reach its moments, and DFT often gives such a metal moments that the real one lacks, so this one's may not be real."]}, "run_times": {"this_property": ["Our DFT code, r²SCAN single point with Bader charges (20 atoms, 256 k-points, spin-polarised): 3.0 min on 16 vCPUs (AMD EPYC)."]}}